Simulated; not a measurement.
{"formula": "Hf2N2Se", "space_group": "P6_3/mmc", "property": "self-trapping of a carrier as a small polaron", "of": {"carrier": "hole"}, "method": {"name": "r²SCAN supercell at one k-point, searched from several distortions in PBEsol, with the carrier's self-interaction avoided by taking its energy from an orbital of the distorted, neutral cell and its forces from a run with a twentieth of it", "program": "VASP 6.6.1, with our DFT code for the permittivities", "known_error": "In 34 cases in oxides and halides, of which only three were free holes, it agreed with measurement on whether a carrier traps itself."}, "notes": ["A starting distortion around a single atom was calculated for Se and N, and for no other element.", "The values leave out spin–orbit coupling."], "values": {"trapping_energy_eV": 0.0}, "structure": {"cell": {"a": 3.616, "c": 13.185}, "sites": [["Hf", "4f", "1/3", "2/3", 0.0981], ["N", "4f", "1/3", "2/3", 0.5659], ["Se", "2b", 0, 0, 0.25]], "relaxed_in": "r²SCAN", "starting_structure": "a calculated one from the Open Quantum Materials Database"}, "ground_state": {"method": "r²SCAN", "program": "our DFT code", "energy_above_hull_meV_per_atom": 0, "magnetic_order": "none"}, "notes_on_the_results": {"notes": ["The supercell has 70 atoms, and its images lie 9.6 Å apart. In that cell, at one mean-value k-point, away from Γ, VASP relaxed three starting distortions with PBEsol, in which none bound the hole, and then the likeliest of them with r²SCAN. In r²SCAN, at that k-point, the undistorted cell's highest filled orbital is 47% on N, 38% on Se and 15% on Hf, counting only what lies within spheres about the atoms.", "No self-trapped hole was found. From the likeliest starting structure it spread too far to count as localised in both functionals, even when the forces that it exerts on the atoms were artificially increased. So the trapping energy is given as 0. A large polaron, wider than the cell, isn't ruled out.", "The remaining notes are on the crystal's structure and ground state.", "An estimate puts this formula's other structure higher. It rests on a stored DFT result in VASP's r²SCAN+rVV10, shifted by a fit to the scale of our DFT code's r²SCAN. Only the shift depends on a structure that a learned potential relaxed.", "At its size, the gap in r²SCAN is typically 20 to 40% too narrow, by our tests, and can be under half the real one."]}, "run_times": {"this_property": ["Our DFT code, r²SCAN single point (10 atoms, 98 k-points): 5 s on 4 vCPUs (AMD EPYC).", "Our DFT code, r²SCAN DFPT Γ-point phonons, permittivity and Born charges with their ground state (10 atoms, 128 k-points, further k-points of its own for the field's response): 25 s on 16 vCPUs (AMD EPYC).", "pydefect, finite-size charge corrections, 3 runs: 2 to 4 s each on 4 vCPUs, summing to 8 s."]}}